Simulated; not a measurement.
{"formula": "LuH2", "space_group": "Fm-3m", "property": "Bader charges", "method": {"name": "r²SCAN, with Bader's analysis of the density", "program": "our DFT code", "known_error": "In our tests on over 100 crystals, our DFT code's and VASP's mean charges of an element differed by 0.01 e in the median, and by about 0.3 e at most, in perchlorates, where our DFT code's match a calculation with all the electrons."}, "notes": ["A Bader charge is not an oxidation state: in a salt it's usually smaller, and in an alloy it also counts how the atoms share the space.", "Our own script averages the atoms' charges, and gives any maximum of the density on a bond between two like atoms of a non-metal or metalloid to those atoms.", "Electrons between the atoms, as in an electride, count as an atom's unless the density has a maximum there."], "structure": {"cell": {"a": 4.993}, "sites": [["Lu", "4a", 0, 0, 0], ["H", "8c", 0.25, 0.25, 0.25]], "relaxed_in": "r²SCAN", "starting_structure": "a measured one from the Crystallography Open Database"}, "values": {"mean_charges_e": {"Lu": 1.68, "H": -0.84}, "mean_basin_volumes_Å3": {"Lu": 14.6, "H": 8.3}}, "ground_state": {"method": "r²SCAN", "program": "our DFT code", "energy_above_hull_meV_per_atom": 0, "magnetic_order": "none"}, "run_times": {"this_property": ["Our DFT code, r²SCAN single point with Bader charges (3 atoms, 19×19×19 k-mesh): 4 s on 4 vCPUs (AMD EPYC)."]}}